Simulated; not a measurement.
{"material": "amorphous Mg₀.₆La₀.₄O₁.₂ on monolayer MoS₂", "family": "amorphous insulators on monolayer channels", "design": {"channel": "MoS2", "host": "Mg", "guest": "La", "share": 0.4, "nitrogen": 0}, "what": "one cell of amorphous Mg₀.₆La₀.₄O₁.₂", "formula": "La20Mg30O60", "method": "Quenched from the melt with the learned potential PET-MAD, which also gave the vibrations, and relaxed with its cell in r²SCAN (our DFT code). The gap with vibrations is from one snapshot, so its difference from the gap at rest is noisy. A gap is at Γ. It passes over one filled level for every 20 anions, and up to as many empty ones that are spread over fewer than ten atoms. The optical permittivity is from r²SCAN in VASP.", "check_against_measurements": {"summary": "This method failed its check, against 20 barriers for holes by photoemission on MoS₂ and WS₂ of one or more layers. A change of insulator was 1.31 eV off (root mean square), where 0.5 was allowed and predicting no change gives 1.28. The values were 1.0 eV off, and the worst, one each of TiO₂ and ZnO, 2.5 eV. Three changes of channel on silica were 0.95 eV off, against 0.57. Six conduction edges by internal photoemission were from 0.4 eV too low to 1.4 eV too high. These figures are from before hydrogen was tethered to the anions in the melt. The channel's gap, which the barrier for electrons subtracts, is unchecked, as are the density, the permittivity and the bonds.", "properties": {}}, "caveats": ["By our own rule, a cell is partly crystallised if its cations' strongest Bragg peak is over half a perfect crystal's. Glassy ones have 0.15 to 0.4 of it, and some lie between.", "The hybrid's gaps of these glasses can miss those of real films by about 2 eV either way. Silica's is 9.9 eV against a measured 8.9 (Afanas'ev and Stesmans, 2000)."], "quench_ps": 14.7, "partly_crystallised": false, "density_g_cm3": 4.685, "optical_permittivity_zz": 3.594, "gap_ev": {"r2scan": 3.716, "hse06": 4.659, "dielectric_dependent_pbe0": 5.639, "dielectric_dependent_pbe0_with_vibrations": 5.36}, "cations": {"La": {"anions_around": 6.4, "median_bond_angstrom": 2.473}, "Mg": {"anions_around": 4.333, "median_bond_angstrom": 2.002}}, "largest_force_left_ev_angstrom": 0.049, "structure_from_learned_potential": {"lattice_angstrom": [[11.623, 0.0, 0.0], [0.0, 11.623, 0.0], [0.0, 0.0, 11.623]], "sites_fractional": [["O", 0.1002, 0.9773, 0.9253], ["La", 0.1093, 0.2103, 0.4023], ["O", 0.1456, 0.6976, 0.4038], ["O", 0.3973, 0.9239, 0.7653], ["La", 0.7608, 0.2421, 0.2672], ["O", 0.746, 0.5863, 0.5674], ["La", 0.9507, 0.9572, 0.5382], ["O", 0.2779, 0.3057, 0.9995], ["O", 0.3585, 0.7038, 0.3051], ["Mg", 0.6794, 0.6918, 0.6962], ["O", 0.3603, 0.6074, 0.6062], ["Mg", 0.6619, 0.9967, 0.2984], ["O", 0.8929, 0.5573, 0.3251], ["Mg", 0.0543, 0.4336, 0.6294], ["O", 0.0263, 0.7233, 0.983], ["O", 0.1259, 0.9143, 0.6423], ["O", 0.0127, 0.3611, 0.0755], ["Mg", 0.936, 0.9579, 0.2736], ["La", 0.4989, 0.7206, 0.1622], ["O", 0.6195, 0.8393, 0.7722], ["Mg", 0.2807, 0.3048, 0.6292], ["La", 0.0527, 0.1452, 0.7851], ["La", 0.7329, 0.7476, 0.4027], ["Mg", 0.7669, 0.386, 0.6961], ["Mg", 0.5039, 0.8563, 0.6404], ["O", 0.3447, 0.3924, 0.7602], ["O", 0.1702, 0.377, 0.5182], ["O", 0.046, 0.5965, 0.6794], ["La", 0.1998, 0.7244, 0.5974], ["Mg", 0.8808, 0.3221, 0.9828], ["O", 0.9202, 0.2415, 0.3835], ["O", 0.5762, 0.6046, 0.8051], ["Mg", 0.7945, 0.1084, 0.786], ["O", 0.5076, 0.9232, 0.0573], ["O", 0.2027, 0.8204, 0.1181], ["Mg", 0.1699, 0.4121, 0.0998], ["O", 0.0012, 0.0366, 0.1403], ["Mg", 0.4712, 0.7695, 0.4181], ["O", 0.3024, 0.0647, 0.2461], ["Mg", 0.0419, 0.8765, 0.0731], ["O", 0.2194, 0.3124, 0.2469], ["La", 0.1693, 0.1435, 0.1054], ["Mg", 0.3473, 0.1841, 0.8829], ["O", 0.0721, 0.9977, 0.3787], ["O", 0.4179, 0.71, 0.9701], ["Mg", 0.1603, 0.6596, 0.0663], ["O", 0.5991, 0.3742, 0.6532], ["Mg", 0.2122, 0.3811, 0.8651], ["Mg", 0.6781, 0.9185, 0.0405], ["O", 0.8163, 0.4225, 0.8543], ["O", 0.2439, 0.1758, 0.7504], ["O", 0.9217, 0.7591, 0.4932], ["O", 0.069, 0.3595, 0.7849], ["La", 0.5929, 0.1875, 0.5563], ["Mg", 0.8955, 0.2465, 0.5497], ["O", 0.5383, 0.02, 0.6175], ["O", 0.6745, 0.7376, 0.0349], ["O", 0.5122, 0.502, 0.1338], ["O", 0.6011, 0.144, 0.3565], ["O", 0.0313, 0.1555, 0.585], ["O", 0.5864, 0.6259, 0.3488], ["O", 0.8529, 0.887, 0.9834], ["Mg", 0.8589, 0.7337, 0.0643], ["La", 0.2304, 0.8671, 0.3129], ["Mg", 0.546, 0.0086, 0.7916], ["O", 0.5802, 0.7426, 0.5505], ["La", 0.3605, 0.5936, 0.8166], ["Mg", 0.8138, 0.4752, 0.4466], ["La", 0.4067, 0.2341, 0.3246], ["O", 0.6877, 0.0255, 0.8864], ["O", 0.8836, 0.1701, 0.9163], ["O", 0.4313, 0.4283, 0.3805], ["Mg", 0.7774, 0.8787, 0.8232], ["O", 0.8928, 0.9816, 0.7386], ["O", 0.7464, 0.3267, 0.0856], ["La", 0.2494, 0.5274, 0.3543], ["Mg", 0.566, 0.748, 0.9004], ["La", 0.5358, 0.5295, 0.5392], ["Mg", 0.5682, 0.4749, 0.2875], ["O", 0.3531, 0.8605, 0.5058], ["O", 0.7314, 0.053, 0.1416], ["O", 0.4834, 0.2153, 0.1334], ["Mg", 0.8985, 0.6474, 0.618], ["O", 0.3665, 0.2003, 0.5233], ["O", 0.542, 0.3701, 0.9381], ["O", 0.7747, 0.2078, 0.6559], ["O", 0.1914, 0.5247, 0.9561], ["O", 0.3169, 0.072, 0.9998], ["La", 0.308, 0.0242, 0.6176], ["La", 0.0285, 0.8307, 0.8118], ["La", 0.6269, 0.1926, 0.9925], ["Mg", 0.4257, 0.0504, 0.125], ["O", 0.5017, 0.1734, 0.8177], ["O", 0.8419, 0.7274, 0.7589], ["O", 0.8052, 0.9578, 0.3814], ["O", 0.8952, 0.4081, 0.5812], ["O", 0.5749, 0.8562, 0.3104], ["O", 0.9463, 0.7988, 0.211], ["La", 0.9869, 0.5413, 0.8794], ["La", 0.3048, 0.8804, 0.9377], ["O", 0.2213, 0.7414, 0.8049], ["O", 0.6841, 0.3871, 0.3781], ["La", 0.6764, 0.5139, 0.984], ["Mg", 0.5033, 0.3408, 0.7829], ["Mg", 0.4328, 0.3673, 0.0632], ["Mg", 0.8735, 0.0471, 0.0312], ["Mg", 0.9556, 0.4993, 0.1764], ["Mg", 0.9903, 0.6928, 0.3427], ["O", 0.8639, 0.5647, 0.0495], ["O", 0.1268, 0.5502, 0.1922]]}, "structure_after_r2scan": {"lattice_angstrom": [[11.656, -0.047, -0.041], [-0.047, 11.758, 0.031], [-0.041, 0.031, 11.552]], "sites_fractional": [["O", 0.1018, 0.9757, 0.9263], ["La", 0.1058, 0.2105, 0.4021], ["O", 0.146, 0.6973, 0.4046], ["O", 0.3989, 0.923, 0.7656], ["La", 0.7553, 0.2433, 0.2674], ["O", 0.7465, 0.5901, 0.5658], ["La", 0.9501, 0.9582, 0.5386], ["O", 0.2778, 0.3035, 0.9978], ["O", 0.3599, 0.7045, 0.3057], ["Mg", 0.6806, 0.6939, 0.6978], ["O", 0.3594, 0.6109, 0.6057], ["Mg", 0.6615, 0.9974, 0.3022], ["O", 0.8969, 0.5583, 0.3256], ["Mg", 0.0517, 0.4328, 0.6293], ["O", 0.0273, 0.7214, 0.9858], ["O", 0.1264, 0.9163, 0.644], ["O", 0.0111, 0.3751, 0.0645], ["Mg", 0.936, 0.9586, 0.2738], ["La", 0.5008, 0.7167, 0.1635], ["O", 0.6209, 0.8393, 0.774], ["Mg", 0.278, 0.3038, 0.6276], ["La", 0.0526, 0.1423, 0.7841], ["La", 0.7335, 0.7488, 0.4035], ["Mg", 0.7661, 0.3851, 0.695], ["Mg", 0.5055, 0.8571, 0.6414], ["O", 0.3446, 0.3919, 0.7579], ["O", 0.1672, 0.3766, 0.5166], ["O", 0.0454, 0.5947, 0.6804], ["La", 0.2004, 0.7275, 0.599], ["Mg", 0.8806, 0.3202, 0.9786], ["O", 0.9173, 0.2412, 0.3798], ["O", 0.5757, 0.6057, 0.8055], ["Mg", 0.7946, 0.1072, 0.7849], ["O", 0.5067, 0.9251, 0.0531], ["O", 0.2033, 0.8208, 0.1192], ["Mg", 0.1706, 0.4101, 0.0988], ["O", 0.0026, 0.036, 0.1399], ["Mg", 0.471, 0.7734, 0.4185], ["O", 0.3056, 0.0615, 0.2464], ["Mg", 0.0413, 0.8756, 0.0741], ["O", 0.2169, 0.306, 0.2436], ["La", 0.1733, 0.1381, 0.105], ["Mg", 0.348, 0.1842, 0.881], ["O", 0.0742, 0.9975, 0.3798], ["O", 0.4169, 0.7096, 0.9711], ["Mg", 0.1648, 0.6595, 0.0659], ["O", 0.5986, 0.3765, 0.651], ["Mg", 0.2122, 0.3796, 0.8631], ["Mg", 0.6767, 0.9186, 0.0421], ["O", 0.8149, 0.4234, 0.8534], ["O", 0.2434, 0.1743, 0.7485], ["O", 0.9233, 0.7613, 0.4956], ["O", 0.0687, 0.3559, 0.7842], ["La", 0.5893, 0.1879, 0.5588], ["Mg", 0.8917, 0.2473, 0.5475], ["O", 0.5431, 0.019, 0.6188], ["O", 0.673, 0.7389, 0.0366], ["O", 0.5109, 0.5, 0.1328], ["O", 0.5983, 0.1426, 0.3591], ["O", 0.0255, 0.1553, 0.5843], ["O", 0.59, 0.6242, 0.3473], ["O", 0.8541, 0.8867, 0.9851], ["Mg", 0.8583, 0.7344, 0.0655], ["La", 0.2305, 0.8673, 0.3139], ["Mg", 0.5469, 0.0082, 0.7935], ["O", 0.5814, 0.7455, 0.5507], ["La", 0.3587, 0.5927, 0.8186], ["Mg", 0.8128, 0.4776, 0.4453], ["La", 0.4034, 0.2346, 0.3245], ["O", 0.6892, 0.0257, 0.8877], ["O", 0.8848, 0.1689, 0.916], ["O", 0.4289, 0.4292, 0.3827], ["Mg", 0.7782, 0.8789, 0.825], ["O", 0.8926, 0.9822, 0.7394], ["O", 0.7479, 0.3244, 0.0831], ["La", 0.2483, 0.5289, 0.3576], ["Mg", 0.5653, 0.7475, 0.9012], ["La", 0.5353, 0.5337, 0.5409], ["Mg", 0.566, 0.474, 0.2888], ["O", 0.3527, 0.8619, 0.5045], ["O", 0.7304, 0.0529, 0.1426], ["O", 0.485, 0.2147, 0.1338], ["Mg", 0.899, 0.6488, 0.6195], ["O", 0.3617, 0.1981, 0.5221], ["O", 0.5427, 0.3683, 0.9368], ["O", 0.7716, 0.2083, 0.656], ["O", 0.1959, 0.5236, 0.9537], ["O", 0.3199, 0.0719, 0.998], ["La", 0.3086, 0.0231, 0.619], ["La", 0.0285, 0.8305, 0.8137], ["La", 0.6272, 0.1917, 0.9918], ["Mg", 0.428, 0.0501, 0.1257], ["O", 0.5021, 0.1732, 0.8139], ["O", 0.8425, 0.7295, 0.7598], ["O", 0.8059, 0.958, 0.3828], ["O", 0.8925, 0.407, 0.5796], ["O", 0.5773, 0.8553, 0.3079], ["O", 0.9451, 0.8003, 0.2141], ["La", 0.9888, 0.538, 0.8837], ["La", 0.3074, 0.8803, 0.9396], ["O", 0.2219, 0.7404, 0.8066], ["O", 0.6838, 0.3879, 0.3768], ["La", 0.6773, 0.5122, 0.983], ["Mg", 0.5026, 0.3411, 0.7806], ["Mg", 0.4337, 0.3651, 0.0614], ["Mg", 0.873, 0.046, 0.0318], ["Mg", 0.9574, 0.5031, 0.1753], ["Mg", 0.9899, 0.6951, 0.346], ["O", 0.8609, 0.568, 0.0507], ["O", 0.1324, 0.548, 0.1912]]}, "run_times": ["r²SCAN and HSE06 on the channel in our DFT code, 2 runs (3 to 12 atoms): 8 to 30 s each on 16 vCPUs (AMD EPYC, Intel Xeon).", "melt, quench and vibrations of the glass with PET-MAD, 6 runs (110 atoms): 2,169 to 2,348 s each on 4 vCPUs (AMD EPYC).", "r²SCAN relaxation of the glass in our DFT code, 6 runs (110 atoms): 108 to 551 s each on 16 vCPUs (AMD EPYC).", "levels of the glass in our DFT code, once with HSE06 and twice with dielectric-dependent PBE0, 6 runs (110 atoms): 311 to 497 s each on 16 vCPUs (AMD EPYC).", "melt and quench of the film with PET-MAD, 16 runs (133 atoms): 768 to 2,721 s each on 4 vCPUs (AMD EPYC, Intel Xeon).", "relaxation of the sheet on the film with PET-MAD and D3, 16 runs (169 atoms): 259 to 857 s each on 4 vCPUs (AMD EPYC, Intel Xeon).", "r²SCAN+rVV10 relaxation of the stack in our DFT code, 16 runs (169 atoms): 80 to 221 s each on 16 vCPUs (AMD EPYC, Intel Xeon)."]}